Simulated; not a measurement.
{"formula": "Hf2MoZn", "space_group": "P4/mmm", "property": "orbital make-up of the electronic states", "method": {"name": "r²SCAN, with Löwdin's projections of the states", "program": "our DFT code", "known_error": "In our tests on 61 crystals, our DFT code and VASP agreed within 0.05 eV on a centre and 1 point on a share nine times in ten, but another choice of orbitals often changes a share by 10 to 60% of itself, and typically moves a centre by 0.1 eV, or by 0.3 for an early metal's d and 0.7 for a metal's p."}, "notes": ["Our DFT code projects the states on free atoms' orbitals, made orthogonal by Löwdin's method, and our own script averages over energy, so counts and shares are approximate.", "A shell's centre is the mean energy of the middle 80% of its filled states, over all its element's atoms, and its marks are the means around their 10% and 90% points. Its count includes its share of the bonds, so a formally empty shell has one too.", "In our tests against measurement (in arXiv:1505.05245 and arXiv:2007.11150), r²SCAN put the d states of Zn and Cd 1.6 to 3.2 eV too high.", "Energies are from the Fermi level, and states are counted down to −17 eV. A shell may have gaps between its marks, so its centre is a mean and needn't be a level. Weight in a distant band can pull a mark far out, and the centre too.", "Densities of states are of both spins, and are converged to about 5%, except beside narrow peaks and in dips. Those at the Fermi level are averaged over about 0.1 eV, so beside a steep edge they take in its tail.", "The rest of the states lies in shells that aren't named, such as most elements' outer s, or in no orbital, as between the atoms. Most metals' empty p shells aren't projected on, so their neighbours' counts and shares take in part of that weight.", "These states are calculated without spin–orbit coupling, which would split Hf 5d."], "caution": "The crystal's structure or ground state is in some doubt; see the notes after the results.", "structure": {"cell": {"a": 4.568, "c": 3.439}, "sites": [["Hf", "2e", 0, 0.5, 0.5], ["Mo", "1a", 0, 0, 0], ["Zn", "1c", 0.5, 0.5, 0]], "relaxed_in": "r²SCAN", "starting_structure": "a calculated one from the Alexandria database"}, "values": {"filled_shells": {"Hf 5d": {"electrons_per_atom": 3.2, "centre_eV": -1.77, "lower_mark_eV": -4.4, "upper_mark_eV": -0.3}, "Mo 4d": {"electrons_per_atom": 5.6, "centre_eV": -1.44, "lower_mark_eV": -3.3, "upper_mark_eV": -0.4}, "Zn 3d": {"electrons_per_atom": 9.9, "centre_eV": -7.22, "lower_mark_eV": -7.3, "upper_mark_eV": -7.1}}, "states_at_the_fermi_level_per_eV_per_atom": 0.86, "mean_states_per_eV_per_atom_in_ranges_from_the_fermi_level": {"−1.5 to 0 eV": 1.21, "−0.3 to 0 eV": 0.98, "0 to 0.3 eV": 0.68, "0 to 1.5 eV": 0.45}, "shares_at_the_fermi_level_percent": {"Hf 5d": 50, "Mo 4d": 27, "Zn 3d": 1, "the rest": 22}, "states_at_the_fermi_level_per_eV_per_atom_of_its_element": {"Hf 5d": 0.86, "Mo 4d": 0.94, "Zn 3d": 0.028}}, "ground_state": {"method": "r²SCAN", "program": "our DFT code", "energy_above_hull_meV_per_atom": 55, "magnetic_order": "none"}, "notes_on_the_results": {"notes": ["Within 1.5 eV of the Fermi level the density of states, per eV and atom and averaged over about 0.1 eV, is highest (1.58) at −1.10 eV. It stays above half of that from −1.68 to +0.08 eV, which reaches beyond those 1.5 eV. Within 1.5 eV of the Fermi level it is lowest (0.26) at +1.00 eV.", "The remaining notes are on the crystal's structure and ground state.", "Another structure of this formula, one from OQMD in space group P4/mmm too but with its atoms arranged differently, lies 49 meV per atom below the crystal."]}, "run_times": {"this_property": ["Our DFT code, r²SCAN single point with density of states (4 atoms, 640 k-points, 4,275-point k-mesh for the density of states): 33 s on 4 vCPUs (Intel Xeon)."]}}